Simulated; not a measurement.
{"formula": "InBr", "space_group": "Cmcm", "property": "refractive index and optical absorption", "method": {"name": "r²SCAN+rVV10 by independent particles, moved to HSE06's gap, without excitons, local fields, phonons or spin–orbit coupling", "program": "our DFT code", "known_error": "In our tests on 54 crystals with direct gaps over 1.2 eV, it missed the refractive index measured below the gap by 3% on average, while Abbe numbers were about a quarter too high, and absorption near the edge was often only half the measured."}, "notes": ["The onsets share the error of HSE06's gap. In our tests on 31 oxides and halides of Zn, Cd, Ga, In, Ge, Sn or Sb, HSE06's gap was nearly always narrower than the measured one, by 0.55 eV on average.", "Coordinates of k are in the reciprocal axes of the conventional cell."], "caution": "Some of these results are doubtful; see the notes after them.", "values": {"refractive_index_at_long_wavelengths": 2.72, "electronic_permittivity": 7.4, "refractive_index_at_589_nm": 3.14, "refractive_index_at_589_nm_by_polarisation": {"along a": 2.87, "along b": 3.16, "along c": 3.39}, "birefringence_at_long_wavelengths": 0.316, "birefringence_at_589_nm": 0.521, "abbe_number": null, "onset_of_direct_absorption_at_1_per_μm_eV": 1.71, "onset_above_band_gap_eV": 0.5, "onset_of_direct_absorption_at_10_per_μm_eV": 2.64, "direct_absorption_at_589_nm_per_μm": 4.5, "efficiency_of_an_ideal_solar_cell_0.5_μm_thick_by_direct_absorption_percent": 18.2}, "measured": ["Measured: electronic permittivity 6.5."], "structure": {"cell": {"a": 4.514, "b": 12.203, "c": 4.518}, "sites": [["In", "4c", 0, 0.1041, 0.25], ["Br", "4c", 0, 0.3482, 0.25]], "relaxed_in": "r²SCAN+rVV10", "starting_structure": "a measured one from the Crystallography Open Database"}, "ground_state": {"method": "r²SCAN+rVV10", "program": "our DFT code", "energy_above_hull_meV_per_atom": 0, "magnetic_order": "none"}, "notes_on_the_results": {"notes": ["Every transition is moved up by 0.26 eV, which makes the least direct gap 1.68 eV, as in HSE06. The band gap in HSE06 is 1.21 eV, and without phonons nothing is absorbed between the two.", "The transition across r²SCAN+rVV10's least direct gap, at a point near k = (0, 0.99, 0.32), is allowed: its Kane energy 2|p|²/m is 2.91 eV, as a mean over polarisations (0.00 along a, 0.00 along b and 8.7 along c).", "Some polarisation reaches 1 per μm at 1.68 eV, and at 2.39 eV all of them do, a spread of 0.71 eV. By axis, it is first reached at 2.39 eV along a, 1.80 eV along b and 1.68 eV along c.", "Up to 9 eV, the mean ε₂, smoothed by 0.1 eV, has peaks of 13 at 3.4 eV and 10 at 5.1 eV.", "Light of 589 nm lies above the direct gap, so the index there is the real part of a complex one, which we haven't tested and which can change fast with the wavelength. The mean index rises by 0.3198 from 656 to 486 nm, for an Abbe number of 6.7, which doesn't count, since the crystal absorbs at or near those wavelengths.", "Sunlight (AM1.5G) offers 39.3 mA/cm² above the band gap of 1.21 eV, of which a film 500 nm thick on a mirror, with no reflection at its front, absorbs 21.8 by direct transitions. With only the radiative loss of a perfect absorber with that gap, a film's efficiency would be 18.2%. With so indirect a gap a real film also absorbs with a phonon's help, as silicon does, and could be far more efficient.", "The remaining notes are on the crystal's structure and ground state.", "The crystal's strongest bonds, judged by their lengths, formed separate groups or atoms before its relaxation, and now form a three-dimensional network.", "Only estimates put some other structures of this formula higher, so one may still be lower. They rest partly on a stored DFT result in VASP's r²SCAN, shifted by a fit to the scale of our DFT code's r²SCAN+rVV10, and partly on a structure that a learned potential relaxed, and DFT didn't.", "At its size, the gap in r²SCAN+rVV10 is typically 20 to 40% too narrow, by our tests, and can be under half the real one."]}, "run_times": {"this_property": ["Our DFT code, HSE06 single point with band energies (4 atoms, 144 k-points, bands at 6 k-points): 9 s on 16 vCPUs (AMD EPYC).", "Our DFT code, r²SCAN+rVV10 single point with independent-particle optics (4 atoms, 144 k-points, 72-point k-mesh for the optics, 43 bands, k·p interpolation between the k-points): 23 s on 4 vCPUs (AMD EPYC).", "Our DFT code, r²SCAN+rVV10 single point with independent-particle optics (4 atoms, 144 k-points, 1 k-point for the optics, 8 empty bands): 9 s on 4 vCPUs (AMD EPYC).", "Together these used 4.5 vCPU-minutes."]}}